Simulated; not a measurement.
{"formula": "Bi2MnCrO6", "space_group": "P1", "property": "spontaneous polarisation and its reversal", "method": {"name": "r²SCAN+U (U = 1.7 eV on Mn and 1 eV on Cr), by the Berry phase along a path from a relaxed non-polar structure, at 0 K", "program": "The DFT code, with our own scripts for that structure, the path, the branch and the barrier", "known_error": "In our tests on 22 ferroelectric phases, the polarisation at 0 K was typically 28% from the one measured at finite temperature and usually too high, by half or more in all five with barriers under 5 meV per atom. At worst it was 6.6 times the measured one in SrBi₂Ta₂O₉ and 3.5 times in Sn₂P₂S₆, or 1.9 and 2.3 times other published values, which we took up only after seeing those misses. No measurement tests the barrier or the field."}, "notes": ["The polarisation is the change from the reference, a non-polar structure halfway to the reversed crystal, on the one branch that the Berry phase follows over 10 points of a path from there to the crystal, which are interpolated and not relaxed. It is the charge that this route carries, and one that moves other atoms, or turns whole molecules, can give another size or the opposite sign.", "The components add as vectors along the cell's oblique axes, and so aren't projections.", "The shifts of the crystal's sites run from the reference to the crystal, and are measured from the mean of the O atoms.", "References were sought only in the crystal's primitive cell. An antipolar order that needs a larger cell wasn't tried, and could lie far lower, even below the crystal.", "Where a cation has a lone pair, as Pb, Bi and Sn can, r²SCAN can greatly overstate the polar distortion, as it did in PbTiO₃ and Sn₂P₂S₆.", "Spin–orbit coupling, which the path leaves out, may narrow the gap along it, and if it closes the gap the polarisation doesn't hold.", "The remaining notes are on the crystal's structure and ground state.", "In our tests on oxides, the gap in r²SCAN with a U missed measured ones by 0.5 eV on average, and was about as often too wide as too narrow.", "r²SCAN+U can choose the wrong magnetic order, or give one to a crystal that really has none."], "caution": "Some of these results are doubtful; see the notes after them.", "values": {"spontaneous_polarisation_μC_per_cm2": 87.1, "switching_barrier_upper_bound_meV_per_atom": 59.3, "polar_well_depth_upper_bound_meV_per_atom": null, "ideal_switching_field_upper_bound_MV_per_cm": null, "its_components_along_the_axes_μC_per_cm2": {"a": -41.9, "b": -100, "c": -86.2}, "quanta_between_branches_μC_per_cm2": {"a": 70.1, "b": 70.9, "c": 73.3}, "shifts_along_the_polarisation_Å": {"Bi1": 0.92, "Bi2": 0.25, "Mn": 0.22, "Cr": 0.17, "O1": 0.11, "O2": -0.07, "O3": 0.14, "O4": -0.16, "O5": 0.18, "O6": -0.21}, "reference_band_gap_eV": 0.75, "reference_energy_above_the_crystal_meV_per_atom": null, "reference_structure": {"space_group": "P-1", "cell": {"a": 5.407, "b": 5.414, "c": 5.583, "alpha": 62.42, "beta": 61.65, "gamma": 89.7}, "sites": [["Bi", "2i", 0.2756, 0.7273, 0.4513], ["Mn", "1a", 0, 0, 0], ["Cr", "1e", 0.5, 0.5, 0], ["O", "2i", 0.1595, 0.6687, 0.106], ["O", "2i", 0.2921, 0.1793, 0.0229], ["O", "2i", 0.3415, 0.2979, 0.4656]]}}, "structure": {"cell": {"a": 5.392, "b": 5.451, "c": 5.637, "alpha": 118.69, "beta": 117.7, "gamma": 90.14}, "sites": [["Bi", "1a", 0, 0, 0], ["Bi", "1a", 0.4858, 0.5043, 0.0018], ["Mn", "1a", 0.7693, 0.3329, 0.5554], ["Cr", "1a", 0.2806, 0.8421, 0.5664], ["O", "1a", 0.0765, 0.1501, 0.5602], ["O", "1a", 0.1155, 0.6424, 0.1063], ["O", "1a", 0.4506, 0.1083, 0.0492], ["O", "1a", 0.5474, 0.6088, 0.6616], ["O", "1a", 0.6112, 0.1161, 0.6637], ["O", "1a", 0.9645, 0.6384, 0.5547]], "relaxed_in": "r²SCAN+U (U = 1.7 eV on Mn and 1 eV on Cr)", "starting_structure": "a calculated one from the Alexandria database"}, "ground_state": {"method": "r²SCAN+U", "program": "dft", "energy_above_hull_meV_per_atom": 41, "magnetic_order": "ferromagnetic"}, "notes_on_the_results": {"notes": ["Relaxed with its symmetry held, the reference came out 16.9 meV per atom above the crystal. It is given with its own axes, origin and order of sites.", "The path has a hump, 44% of the way from the crystal to the reference. It may be far smaller or absent on a better path, and another route could be easier. Without the hump, the barrier would be the reference's own height.", "The ideal field, which is too unsure to be given as a value, came out as at most 30.8 MV/cm, from the path's steepest slope of the energy against the polarisation, with the whole crystal turning over at once. Real crystals switch at far lower fields, by moving the walls between domains, if they don't break down first.", "The path has a gap at every point that was calculated.", "With a U this crystal's electrons have several states, which weren't searched again in the reference. That could therefore lie lower, so its energy, the well's depth and the field aren't given as values. Where a reference slides back into the crystal, it is relaxed again from a symmetric filling of the orbitals, which can leave it tens of meV per atom too high."]}, "run_times": {"this_property": ["r²SCAN+U relaxation (10 atoms, 175 k-points, spin-polarised, 8 steps): 26 s on 16 vCPUs (AMD EPYC).", "r²SCAN+U single point (10 atoms, 7×7×7 k-mesh, spin-polarised): 22 s on 16 vCPUs (AMD EPYC).", "r²SCAN+U single point with band energies, 2 runs (10 atoms, 7×7×7 k-mesh, spin-polarised): 19 s (bands at 506 k-points) and 25 s (bands at 14 k-points) on 16 vCPUs (AMD EPYC).", "r²SCAN+U single point with Berry-phase polarisation, 11 runs (10 atoms, 7×7×7 k-mesh, spin-polarised): 25 to 41 s each on 16 vCPUs (AMD EPYC), summing to 5.8 min.", "Together these used 1.9 vCPU-hours."]}}